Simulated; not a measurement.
{"fragment": "RhCl(CO)2", "formula": "RhC2O2Cl", "face": "RhAl(110)", "about": "Part of a network of reactions for the thermal atomic layer deposition of RhAl on itself. The slab was cut from the crystal at rev-vdW-DF2's lattice (a = 2.990 Å), and is 6.4 Å thick, with its lowest 50% of atoms held and Al and Rh outermost. In rev-vdW-DF2 it had the lowest surface energy of 8 endings of 5 low-index faces that aren't polar, each in its smallest cell, at chemical potentials midway between those of the film's equilibria with its two neighbouring solids. In rev-vdW-DF2's tests of this slab with Cl, CO and an adatom, a finer k-mesh than the energies' moved an energy of adsorption by up to 0.04 eV (2.3%), a wider cell (where the site was the same) by 0.009 eV (0.5%), and more held layers by 0.06 eV (3.7%), where the percentages are of those energies' mean size.", "method": "Plane-wave PAW DFT. rev-vdW-DF2 made the structures and vibrations, from starts that learned potentials proposed, and r²SCAN+rVV10, optB88-vdW and RPBE are single points on those structures. optB88-vdW is close kin to rev-vdW-DF2, so their agreement shows little, and RPBE has no dispersion, so it binds large fragments too weakly. A star marks what is adsorbed. Each fragment is alone in its cell on a clean face, where a film that grows is crowded and rough. Energies are electronic, with no zero-point energy unless they say so. The slab is Al32Rh32, with its lowest 32 atoms held, in a cell of 1.01 nm² by 25 Å, with a dipole correction. Its k-mesh is 2×2 shifted for structures and 3×3 for energies, which are extrapolated from a Gaussian smearing of 0.2 eV. Each energy had a search for lower electronic states. rev-vdW-DF2's also tested for a magnet, and the other methods have spin only where it found one. Free molecules and solids were relaxed in rev-vdW-DF2 too, in cells and meshes of their own, and each method has one cutoff for them and the slab. Atoms count as bonded within 1.22 times the sum of their covalent radii plus 0.1 Å, and hollows of different stacking aren't told apart. Wavenumbers are with the slab held still, so by the reduced mass the stretch of a bond to one of its atoms is too low, by up to about half where that atom is much the lighter.", "search": "The learned potential PET-MAD relaxed 112 starts, which were made by bringing the free molecule down onto the face, and as that could put its centre on the slab, 72 more that were docked. It then tried 96 changes to the lowest. Another learned potential relaxed 144 more starts. DFT relaxed 5 of the proposed structures.", "known_errors": ["Against 9 binding energies of H, O and small molecules on Ru, Rh and Ir, derived from measurements, the mean absolute error was 0.33 eV (29% of the mean size) in rev-vdW-DF2, 0.49 (43%) in r²SCAN+rVV10, 0.33 (29%) in optB88-vdW and 0.29 (25%) in RPBE. In rev-vdW-DF2, all of them were too strong. RPBE's error is mostly that of NH₃ and two alkanes, which it binds too weakly or not at all. In rev-vdW-DF2, 7 differences between them of over 0.2 eV (0.61 on average) were 25% off, and 100% had the right sign. So rev-vdW-DF2 missed our pass mark (0.2 eV and 25%, with differences under 50% off and 85% right in sign). Trends between faces are barely tested. No measured case had a halogen, a precursor or a large ligand, or was on Mo or a compound.", "In all 26 whole reactions that were checked against tabulated enthalpies (of metal halides, carbonyls and RuO₄), all four methods put the way from the gaseous precursor to the film too far uphill, by a mean 1.6 to 1.9 eV a molecule (47% to 57% of the mean size). Their spread doesn't show this error, and how it's shared among the steps is unknown.", "A random 75 early fragments were searched again, about three times as hard and from another seed. In rev-vdW-DF2 that found a state over 0.1 eV lower (3% of a mean formation energy) in 6 of them, by at most 0.8 eV. The larger ones among them had had about 50 to 65 starts on PET-MAD, where later ones have 112."], "first_starts_that_became_something_else_on_PET-MAD": {"Rh(CO)2* + Cl*": 31}, "adsorption_energy_eV": {"reaction": "RhCl(CO)2(g) → RhCl(CO)2*", "rev-vdW-DF2": -3.34, "r²SCAN+rVV10": -3.7, "optB88-vdW": -3.29, "RPBE": -1.86, "range": "1.84 eV, 60% of their mean size (0.41 eV without RPBE)", "signs": "agree"}, "formation_energy_eV": {"reaction": "Rh(solid) + 2 CH4(g) + 2 H2O(g) + HCl(g) → RhCl(CO)2* + 6.5 H2(g)", "rev-vdW-DF2": 1.7, "r²SCAN+rVV10": 1.94, "optB88-vdW": 1.5, "RPBE": 2.77, "range": "1.27 eV, 64% of their mean size (0.44 eV without RPBE)", "signs": "agree"}, "desorption": {"about": "Whole, by detailed balance with an ideal gas, assuming that every collision sticks with no barrier, on 15 sites a nm². It may react sooner. The adsorbate's atoms vibrate harmonically on a rigid slab, with imaginary modes and those under 50 cm⁻¹ raised to that, which understates the entropy of what is loosely bound.", "°C": [200, 300, 400], "rev-vdW-DF2_zero_point_change_on_adsorbing_eV": -0.01, "free_energy_of_adsorption_at_10_Pa_eV": {"rev-vdW-DF2": [-1.92, -1.63, -1.35], "r²SCAN+rVV10": [-2.28, -1.99, -1.71], "optB88-vdW": [-1.87, -1.58, -1.29], "RPBE": [-0.45, -0.16, 0.13]}, "log10_rate_constant_per_s": {"rev-vdW-DF2": [-16.7, -10.6, -6.4], "r²SCAN+rVV10": [-20.5, -13.8, -9.1], "optB88-vdW": [-16.1, -10.2, -6.0], "RPBE": [-1.0, 2.3, 4.6], "range": [19.5, 16.1, 13.7], "range_without_RPBE": [4.4, 3.6, 3.1]}}, "in_rev-vdW-DF2": {"bonded": "Rh to 1 Al and 2 Rh; C to 1 Rh (×2); Cl to 1 Al and 1 Rh", "bonds_to_the_slab_Å": {"Rh1–Al(s)": [2.37], "Rh1–Rh(s)": [2.8, 2.83], "C2–Rh(s)": [2.02], "C4–Rh(s)": [1.99], "Cl6–Al(s)": [2.56], "Cl6–Rh(s)": [2.58]}, "own_bonds_Å": {"Rh1–C2": 1.97, "C2–O3": 1.18, "Rh1–C4": 2.02, "C4–O5": 1.18, "Rh1–Cl6": 2.58}, "bader_charge_e": -1.27, "bader_charges_e": {"Rh1": -0.1, "C2": 0.79, "O3": -1.09, "C4": 0.81, "O5": -1.09, "Cl6": -0.59}, "work_function_eV": {"clean": 5.05, "with_it": 5.44}, "d_band_centre_of_the_bonded_atoms_when_clean_eV": -1.61, "largest_move_of_a_slab_atom_Å": 0.23, "wavenumbers_cm-1": "54 65 69 95 99 155 167 193 207 214 364 373 407 423 434 530 1784 1814", "poses_and_their_eV_above_it_on_the_structures_mesh": [["Rh to 1 Al and 2 Rh; C to 1 Rh (×2); Cl to 1 Al and 1 Rh", 0.0], ["Rh to 2 Al and 2 Rh; C to 1 Rh; Cl to 1 Rh", 0.16], ["Rh to 1 Al and 2 Rh; C to 1 Rh; Cl to 1 Al and 1 Rh", 0.22]], "structure_Å": "Rh1 0.00 0.00 1.95; C2 -0.23 1.96 2.02; O3 -0.37 2.63 2.99; C4 -1.97 -0.45 1.94; O5 -2.58 -0.54 2.95; Cl6 0.47 -2.53 2.08; Al(s) 0.83 -0.50 -0.21; Rh(s) -0.12 2.00 0.00; Rh(s) -1.94 -0.50 -0.04; Al(s) -1.00 -2.93 0.03; Rh(s) 1.67 -2.99 -0.15"}, "doubts": ["Some of these results are doubtful; see the notes after them."], "notes_on_the_results": {"doubts": ["In DFT 2 of its 5 starts didn't stay whole, and the lowest of those became Rh(CO)2* + Cl*, so this minimum may be a high and short-lived one, whose energy is no guide to how strongly the face binds it."]}, "run_times": ["a search for a fragment's poses with the learned potential PET-MAD (70 atoms): 886 s on 16 vCPUs (AMD EPYC).", "relaxations with a learned potential, and not DFT (70 atoms): 31 s on one shared H100.", "rev-vdW-DF2 relaxation of a slab, 6 runs (64 to 70 atoms): 21 to 205 s each on 16 vCPUs (AMD EPYC, Intel Xeon).", "rev-vdW-DF2 single point on a slab, with a search for lower electronic states, 3 runs (64 to 70 atoms): 12 to 171 s each on 16 vCPUs (AMD EPYC).", "r²SCAN+rVV10 single point on a slab, with a search for lower electronic states, 2 runs (64 to 70 atoms): 72 to 96 s each on 16 vCPUs (AMD EPYC).", "optB88-vdW single point on a slab, with a search for lower electronic states, 2 runs (64 to 70 atoms): 21 to 165 s each on 16 vCPUs (AMD EPYC, Intel Xeon).", "RPBE single point on a slab, with a search for lower electronic states, 2 runs (64 to 70 atoms): 18 to 29 s each on 16 vCPUs (AMD EPYC).", "rev-vdW-DF2 force constants of an adsorbate by finite differences in the DFT code (70 atoms): 365 s on 16 vCPUs (AMD EPYC)."]}